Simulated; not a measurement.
{"formula": "Rh2Si", "space_group": "Pnma", "property": "relaxed structure and ground state", "method": {"name": "r²SCAN", "program": "dft", "in_general": "The crystal is relaxed with density functional theory in a plane-wave PAW code, using r²SCAN, a meta-GGA functional, with spin. DFT starts from a learned potential's guess (PET-MAD or PET-OMat) where that lies near the starting structure, and from the starting structure too where the guess goes far. A few collinear magnetic orders are tried wherever a moment survives, and the relaxation keeps the starting symmetry unless such an order lowers it. All this is at 0 K, for perfectly ordered crystals, without zero-point energy, spin–orbit coupling, a Hubbard U or long-range dispersion forces."}, "values": {"volume_Å3_per_atom": 13.13, "density_g_per_cm3": 9.86, "formation_energy_eV_per_atom": -0.748, "cohesive_energy_eV_per_atom": 5.93, "band_gap_eV": 0.0, "magnetic_order": "none"}, "structure": {"cell": {"a": 5.455, "b": 3.922, "c": 7.364}, "sites": [["Rh", "4c", 0.0269, 0.25, 0.1962], ["Rh", "4c", 0.1588, 0.25, 0.5697], ["Si", "4c", 0.2233, 0.25, 0.8935]], "relaxed_in": "r²SCAN", "starting_structure": "a calculated one from the Materials Project", "before_relaxation": {"space_group": "Pnma", "cell": {"a": 5.457, "b": 3.926, "c": 7.376}, "sites": [["Rh", "4c", 0.027, 0.25, 0.1964], ["Rh", "4c", 0.159, 0.25, 0.5699], ["Si", "4c", 0.2232, 0.25, 0.8937]]}}, "notes_on_the_results": {"notes": ["Relaxed Rh₂Si: space group Pnma, 12 atoms in the primitive cell, 13.13 Å³ per atom, 9.86 g/cm³", "Neighbours: Rh1 has 5 Si (1 at 2.47, 2 at 2.48 and 2 at 2.80 Å) and 8 Rh (2 at 2.77, 3 at 2.80 and 3 at 2.84 Å). Rh2 has 5 Si (4 at 2.39 to 2.44 and 1 at 3.09 Å) and 8 Rh at 2.77 to 2.84 Å. Si has 10 Rh (7 at 2.39 to 2.48 and 3 at 2.80 to 3.09 Å). The shortest Si–Si distance is 3.45 Å.", "Formation energy: −0.748 eV per atom, from fcc Rh (space group Fm-3m) and Si (space group Fd-3m).", "Cohesive energy: 5.93 eV per atom, from free atoms. The elements' own are Rh 5.44, Si 4.67. The calculated values leave out spin–orbit coupling, which lowers the cohesive energy of this crystal by 0.13 eV per atom, to 5.80. That estimate has only the changes in the elements' own cohesive energies.", "Magnetism: no moments. No lower state came from starting with parallel or opposed spins.", "Band gap (r²SCAN): none, so it is a metal. The density of states at the Fermi level, averaged over about 0.1 eV, is 0.75 per eV per atom."]}, "run_times": {"this_calculation": ["r²SCAN single point, 10 runs (12 atoms): from 9 s (210 k-points, spin-polarised, light settings) to 20 s (540 k-points) on 4 vCPUs (AMD EPYC), summing to 2.4 min.", "r²SCAN single point (12 atoms, 210 k-points, spin-polarised, light settings): 6 s on 16 vCPUs (AMD EPYC).", "r²SCAN relaxation (12 atoms, 240 k-points, 7 steps): 7 s on 16 vCPUs (AMD EPYC).", "r²SCAN single point with band energies (12 atoms, 280 k-points, bands at 250 k-points): 10 s on 16 vCPUs (AMD EPYC).", "Together these used 16 vCPU-minutes."]}}